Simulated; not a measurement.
{"formula": "Sr2YTaO6", "space_group": "P2_1/c", "property": "the electronic and static permittivities, Born charges and optical vibrations at Γ", "method": {"name": "the dielectric response, starting from the crystal as relaxed in r²SCAN0", "program": "our DFT code", "run_in": "r²SCAN0", "by_quantity": ["birefringence: r²SCAN0, of the electrons alone, at long wavelengths; in size", "refractive index: r²SCAN0, of the electrons alone, at long wavelengths"], "in_general": "Perturbation theory gives the electronic permittivity and, except in most magnets, the Born charges. Where it can't take the ground state's functional, another stands in. Harmonic vibrations give the ions' part. Against measurements, r²SCAN's electronic permittivity was typically 5% off (HSE06's 2%), at worst 31% high or 66% low, and the top frequency 3%. Across 120 crystals, r²SCAN's static permittivity was typically 4% off below 20, and 21% above. Our DFT code gives the electrons' response and force constants. A repeat uses VASP. Our own scripts take slopes where runs give only forces or Berry phases, impose symmetry and sum rules, find the modes, and apply Gonze and Lee's formulas.", "caveats": ["Our DFT code calculated the response to a field and the vibrations at Γ by perturbation theory in r²SCAN0, for the relaxed crystal. The force constants come from a coarser k-mesh than usual, and are corrected by the change that r²SCAN shows between the two. The field's k-mesh was a little too coarse. So the response is corrected by two thirds of the change that r²SCAN shows from that mesh to a converged one, since HSE06's electronic permittivity changed by about that share in our tests.", "Those differ slightly, which adds to the error of any difference between the runs, and can by itself fail a check."]}, "values": {"electronic_permittivity": 3.68, "static_permittivity": 24.0, "refractive_index": 1.919, "birefringence": 0.008, "lowest_optical_vibration_at_Γ_in_cm⁻¹": 89, "highest_vibration_at_Γ_without_the_longitudinal_shift_in_cm⁻¹": 830, "highest_vibration_at_Γ_with_the_longitudinal_shift_in_cm⁻¹": 830}, "structure": {"cell": {"a": 5.783, "b": 5.855, "c": 10.027, "beta": 125.03}, "sites": [["Sr", "4e", 0.2577, 0.0357, 0.7496], ["Y", "2a", 0, 0, 0], ["Ta", "2d", 0.5, 0, 0.5], ["O", "4e", 0.1861, 0.0236, 0.2657], ["O", "4e", 0.2673, 0.6971, 0.0403], ["O", "4e", 0.3497, 0.2263, 0.0441]], "relaxed_in": "r²SCAN0", "starting_structure": "a measured one from the Crystallography Open Database"}, "notes_on_the_results": {"notes": ["Our DFT code calculated the response to a field and the vibrations at Γ by perturbation theory in r²SCAN0, for the relaxed crystal. The force constants come from a coarser k-mesh than usual, and are corrected by the change that r²SCAN shows between the two. The field's k-mesh was a little too coarse. So the response is corrected by two thirds of the change that r²SCAN shows from that mesh to a converged one, since HSE06's electronic permittivity changed by about that share in our tests. Uncorrected, its mean is 3.63.", "Electronic permittivity ε∞, with the ions held: 3.68 along b, and from 3.66 to 3.70 in the plane of a and c, with a mean of 3.68. Well below the gap and above the vibrations, the mean gives a refractive index of 1.919, and the birefringence is 0.008.", "Born charges in e, as means over directions: Sr +2.46, Y +4.31, Ta +6.52, O1 −2.63 (principal values −4.21, −1.94 and −1.73), O2 −2.62 (principal values −4.21, −1.88 and −1.78), O3 −2.62 (principal values −4.23, −1.86 and −1.78).", "Static permittivity, with the ions free and the cell held: 23.7 along b, and from 22.2 to 26.3 in the plane of a and c, with a mean of 24.0. Of the 20.4 that the ions add to the mean, 2.37 comes from the vibration at 216 cm⁻¹ (kinetic energy 51% Y, 36% O and 10% Ta), 1.86 from that at 273 cm⁻¹ (58% O, 29% Ta and 10% Y) and 1.78 from that at 130 cm⁻¹ (51% Sr, 23% Ta, 14% O and 12% Y). The lowest vibration that adds 0.1 or more is at 96 cm⁻¹ (67% Sr and 27% Ta), and adds 0.30. The polar vibrations' mean frequency, weighted by what each adds and taken over inverse squares, is 173 cm⁻¹.", "Optical vibrations at Γ, without the longitudinal shift, run from 89 to 830 cm⁻¹, and number 57. The lowest one's kinetic energy is 41% Ta, 38% Sr and 15% O, and the highest one's 100% O. With the field that a long polar wave brings, the polar vibrations reach 725 cm⁻¹ at most, so the highest frequency is still the 830 of one that isn't polar."]}, "run_times": {"this_calculation": ["Our DFT code, r²SCAN0 DFPT Γ-point phonons with their ground state (20 atoms, 18 k-points): 46 min on 16 vCPUs (Intel Xeon).", "Our DFT code, r²SCAN DFPT Γ-point phonons with their ground state, 2 runs (20 atoms): 23 s (18 k-points) and 31 s (36 k-points) on 16 vCPUs.", "Our DFT code, r²SCAN0 single point (20 atoms, 8 k-points): 13 s on 16 vCPUs (Intel Xeon).", "Our DFT code, r²SCAN0 DFPT permittivity and Born charges with their ground state (20 atoms, 8 k-points): 2.5 min on 16 vCPUs (AMD EPYC).", "Our DFT code, r²SCAN DFPT permittivity and Born charges with their ground state (20 atoms, 8 k-points): 35 s on 16 vCPUs (Intel Xeon).", "Our DFT code, r²SCAN DFPT permittivity and Born charges with their ground state (20 atoms, 36 k-points, further k-points of its own for the field's response): 16 s on 16 vCPUs (Intel Xeon).", "Together these used 13 vCPU-hours."]}}